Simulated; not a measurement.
{"formula": "Fr2NaCeI6", "space_group": "Fm-3m", "property": "magnetic ground state among collinear orders", "method": {"name": "r²SCAN+U (U = 1 eV on Ce)", "program": "dft", "known_error": "On oxides and halides of Ce and uranium we have tested it on only two measured magnets, which are too few to give its error."}, "notes": ["The moments are spins alone, and a site's is that within a sphere whose radius is about 0.4 of its atom's shortest bond.", "The values with spin–orbit coupling rest on a further run, with no atom moved and the spins started along c. All the others leave it out. A small change in Ce's spin doesn't show that the coupling matters little.", "Nearly all the compounds of Fr from which the hull is built are copies of like elements' compounds, so a missing competing phase is likelier than usual.", "The electrons with a U may settle in several states, and this is the lowest that a search found in this cell. The moment on Ce is the spin alone, without the orbital moment, which opposes the spin and is usually larger.", "In our tests on UO₂, CeO₂ and CeF₃, the gap in r²SCAN+U was about 1 to 3 eV too narrow (against the measured gaps in Chen and Kaltsoyannis, J. Phys. Chem. C 126, 11426, 2022; Lukens et al., Chemical Science, 2023; and Itoh et al., Journal of Luminescence, 2009)."], "caution": "Some of these results are doubtful; see the notes after them.", "values": {"magnetic_order": "ferromagnetic", "kind_of_order_is_decided_in_this_method": false, "net_moment_μB_per_formula_unit": 1.0, "magnetisation_T": 0.024, "site_moments_μB": {"Ce": 1.03}, "with_spin_orbit": {"sizes_of_spin_moments_μB": {"Ce": 1.02}, "net_spin_moment_μB_per_formula_unit": 0.99}, "without_it_on_the_same_k_points": {"sizes_of_spin_moments_μB": {"Ce": 1.03}, "net_spin_moment_μB_per_formula_unit": 1.0}, "list_of_orders": [{"order": "spins opposed in 2/3 of the Ce–Ce pairs at 8.84 Å", "energy_meV_per_magnetic_atom": -0.1}, {"order": "spins opposed in half of the Ce–Ce pairs at 8.84 Å", "energy_meV_per_magnetic_atom": 0.0}, {"order": "parallel spins", "energy_meV_per_magnetic_atom": 0}, {"order": "no moments", "energy_meV_per_magnetic_atom": 986}]}, "structure": {"cell": {"a": 12.496}, "sites": [["Fr", "8c", 0.25, 0.25, 0.25], ["Na", "4a", 0, 0, 0], ["Ce", "4b", 0.5, 0.5, 0.5], ["I", "24e", 0.2501, 0, 0]], "relaxed_in": "r²SCAN+U (U = 1 eV on Ce)", "starting_structure": "a guess, made by putting other elements into another crystal's structure, with its cell estimated from like compounds, by learned potentials and a fit to DFT's volumes"}, "ground_state": {"method": "r²SCAN+U", "program": "dft", "energy_above_hull_meV_per_atom": 0}, "notes_on_the_results": {"notes": ["By their coarse meshes of k-points, the list's energies can be several meV off.", "The magnetic order is undecided, since the lowest states are too close to rank with confidence. One of them has opposed spins and no net moment, and the values are for another. The spins lie 8.8 Å or more apart and hardly couple, so they would be paramagnetic at all but the lowest temperatures.", "No state is clearly lower than this one, of those found from four collinear starts. The list's distances and energies, per Ce, are from rougher runs with fewer k-points, on the structure relaxed from parallel spins. With the full k-points, and relaxed only where that promised a gain, the best other state lies 0.1 meV per Ce lower. That is so slight that parallel spins are shown by convention. In the list, the state at +986 is a metal."]}}